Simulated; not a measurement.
{"series": "Pb adatoms on metals' bcc (211) faces", "what_changes": "the substrate's metal", "about": "These values are gathered from the members' own records, and the series may have further members that aren't given here. A pair of members is compared in the methods that have both. The methods disagree on it if two put it in opposite orders, each by more than any stated margin, and it's otherwise too close to tell if one is within that margin. Signs are counted likewise. A percentage is null where the mean size is within the margin. Agreement between methods doesn't show that they're right.", "quantities": [{"quantity": "barrier for hopping, in the easiest direction, in eV", "methods_and_checks": ["Plane-wave PAW in the DFT code. Sites and paths were searched on a learned potential that was corrected to each member's first method, and were converged in every semilocal one, while any hybrid's values are single points. A barrier for hopping is the highest saddle on the lowest route that was found from the adatom's lowest site to a copy of it, less that site's energy. On flat faces, mostly of metals, r²SCAN+rVV10's barriers have a median error of 26% against 87 measurements, which misses our mark of 20%."], "members": [{"member": "Mo(211)", "note": "Its own record lists a doubt.", "r²SCAN+rVV10": 0.282, "PBEsol": 0.274, "RPBE": 0.222}, {"member": "W(211)", "note": "Its own record lists a doubt.", "PBEsol": 0.243, "r²SCAN+rVV10": 0.267, "RPBE": 0.202}], "agreement": {"margin": 0.02, "all methods": {"on_each_member's_sign": {"agree": 2, "disagree": 0}, "on_each_pair's_order": {"agree": 0, "disagree": 0, "too_close_to_tell": 1}}, "PBEsol against r²SCAN+rVV10": {"on_each_member's_sign": {"agree": 2, "disagree": 0}, "on_each_pair's_order": {"agree": 0, "disagree": 0, "too_close_to_tell": 1}, "mean_difference": -0.016, "mean_absolute_difference_as_percent_of_the_mean_size": 5.8, "mean_absolute_difference_in_changes_between_members_as_percent_of_their_mean_size": null}, "RPBE against r²SCAN+rVV10": {"on_each_member's_sign": {"agree": 2, "disagree": 0}, "on_each_pair's_order": {"agree": 0, "disagree": 0, "too_close_to_tell": 1}, "mean_difference": -0.0625, "mean_absolute_difference_as_percent_of_the_mean_size": 22.8, "mean_absolute_difference_in_changes_between_members_as_percent_of_their_mean_size": null}}}, {"quantity": "barrier for hopping, in any other direction, in eV", "methods_and_checks": ["Plane-wave PAW in the DFT code. Sites and paths were searched on a learned potential that was corrected to each member's first method, and were converged in every semilocal one, while any hybrid's values are single points. A barrier for hopping is the highest saddle on the lowest route that was found from the adatom's lowest site to a copy of it, less that site's energy. On flat faces, mostly of metals, r²SCAN+rVV10's barriers have a median error of 26% against 87 measurements, which misses our mark of 20%."], "members": [{"member": "Mo(211)", "note": "Its own record lists a doubt.", "r²SCAN+rVV10": 1.419, "PBEsol": 1.435, "RPBE": 1.163}, {"member": "W(211)", "note": "Its own record lists a doubt.", "PBEsol": 1.336, "r²SCAN+rVV10": 1.314, "RPBE": 1.08}], "agreement": {"margin": 0.02, "all methods": {"on_each_member's_sign": {"agree": 2, "disagree": 0}, "on_each_pair's_order": {"agree": 1, "disagree": 0}}, "PBEsol against r²SCAN+rVV10": {"on_each_member's_sign": {"agree": 2, "disagree": 0}, "on_each_pair's_order": {"agree": 1, "disagree": 0}, "mean_difference": 0.019, "mean_absolute_difference_as_percent_of_the_mean_size": 1.4, "mean_absolute_difference_in_changes_between_members_as_percent_of_their_mean_size": 5.7}, "RPBE against r²SCAN+rVV10": {"on_each_member's_sign": {"agree": 2, "disagree": 0}, "on_each_pair's_order": {"agree": 1, "disagree": 0}, "mean_difference": -0.245, "mean_absolute_difference_as_percent_of_the_mean_size": 17.9, "mean_absolute_difference_in_changes_between_members_as_percent_of_their_mean_size": 21.0}}}, {"quantity": "adsorption energy, in eV", "methods_and_checks": ["Plane-wave PAW in the DFT code. Sites and paths were searched on a learned potential that was corrected to each member's first method, and were converged in every semilocal one, while any hybrid's values are single points. An adsorption energy is from the clean slab and the free atom, and is negative where the atom binds. Against 26 measured adsorption energies of metal atoms, nearly all on metals, r²SCAN+rVV10's median error is 26% (0.53 eV; always guessing the measured median gives 15%), and it binds too strongly in 21. That misses our mark of 10%."], "members": [{"member": "Mo(211)", "note": "Its own record lists a doubt.", "r²SCAN+rVV10": -4.732, "PBEsol": -4.868, "RPBE": -3.892}, {"member": "W(211)", "note": "Its own record lists a doubt.", "PBEsol": -4.946, "r²SCAN+rVV10": -4.846, "RPBE": -3.999}], "agreement": {"margin": 0.02, "all methods": {"on_each_member's_sign": {"agree": 2, "disagree": 0}, "on_each_pair's_order": {"agree": 1, "disagree": 0}}, "PBEsol against r²SCAN+rVV10": {"on_each_member's_sign": {"agree": 2, "disagree": 0}, "on_each_pair's_order": {"agree": 1, "disagree": 0}, "mean_difference": -0.118, "mean_absolute_difference_as_percent_of_the_mean_size": 2.5, "mean_absolute_difference_in_changes_between_members_as_percent_of_their_mean_size": 31.6}, "RPBE against r²SCAN+rVV10": {"on_each_member's_sign": {"agree": 2, "disagree": 0}, "on_each_pair's_order": {"agree": 1, "disagree": 0}, "mean_difference": 0.844, "mean_absolute_difference_as_percent_of_the_mean_size": 17.6, "mean_absolute_difference_in_changes_between_members_as_percent_of_their_mean_size": 6.1}}}]}